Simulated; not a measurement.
{"formula": "Ba2PtAu", "space_group": "P2_1/m", "property": "orbital make-up of the electronic states", "method": {"name": "r²SCAN, with Löwdin's projections of the states", "program": "our DFT code", "known_error": "In our tests on 61 crystals, our DFT code and VASP agreed within 0.05 eV on a centre and 1 point on a share nine times in ten, but another choice of orbitals often changes a share by 10 to 60% of itself, and typically moves a centre by 0.1 eV, or by 0.3 for an early metal's d and 0.7 for a metal's p."}, "notes": ["Our DFT code projects the states on free atoms' orbitals, made orthogonal by Löwdin's method, and our own script averages over energy, so counts and shares are approximate.", "A shell's centre is the mean energy of the middle 80% of its filled states, over all its element's atoms, and its marks are the means around their 10% and 90% points. Its count includes its share of the bonds, so a formally empty shell has one too.", "Energies are from the Fermi level, and states are counted down to −12 eV, or −17 for Ba 5p. A shell may have gaps between its marks, so its centre is a mean and needn't be a level. Weight in a distant band can pull a mark far out, and the centre too.", "Densities of states are of both spins, and are converged to about 5%, except beside narrow peaks and in dips. Those at the Fermi level are averaged over about 0.1 eV, so beside a steep edge they take in its tail.", "The rest of the states lies in shells that aren't named, such as most elements' outer s, or in no orbital, as between the atoms. Most metals' empty p shells aren't projected on, so their neighbours' counts and shares take in part of that weight.", "The empty d shell of Ba is projected on for the shares, and not for the counts.", "The d shell of Ba is wide enough to take in part of the neighbours' states, so its weight at the Fermi level can be too high.", "These states are calculated without spin–orbit coupling, which would split Au 5d, Ba 5p and Pt 5d."], "structure": {"cell": {"a": 6.413, "b": 4.749, "c": 8.84, "beta": 110.57}, "sites": [["Ba", "2e", 0.221, 0.25, 0.4376], ["Ba", "2e", 0.2314, 0.25, 0.9249], ["Pt", "2e", 0.6529, 0.25, 0.2876], ["Au", "2e", 0.6584, 0.25, 0.7884]], "relaxed_in": "r²SCAN", "starting_structure": "a calculated one from the Alexandria database"}, "values": {"filled_shells": {"Ba 5p": {"electrons_per_atom": 6.0, "centre_eV": -14.09, "lower_mark_eV": -14.4, "upper_mark_eV": -13.8}, "Pt 5d": {"electrons_per_atom": 9.5, "centre_eV": -2.6, "lower_mark_eV": -3.5, "upper_mark_eV": -2.1}, "Au 5d": {"electrons_per_atom": 9.8, "centre_eV": -4.77, "lower_mark_eV": -5.1, "upper_mark_eV": -4.0}}, "states_at_the_fermi_level_per_eV_per_atom": 0.55, "mean_states_per_eV_per_atom_in_ranges_from_the_fermi_level": {"−1.5 to 0 eV": 0.17, "−0.3 to 0 eV": 0.41, "0 to 0.3 eV": 0.68, "0 to 1.5 eV": 0.86}, "shares_at_the_fermi_level_percent": {"Ba 5d": 62, "Pt 5d": 5, "Au 5d": 1, "the rest": 31}, "states_at_the_fermi_level_per_eV_per_atom_of_its_element": {"Ba 5d": 0.69, "Pt 5d": 0.11, "Au 5d": 0.032}}, "ground_state": {"method": "r²SCAN", "program": "our DFT code", "energy_above_hull_meV_per_atom": 6, "magnetic_order": "none"}, "notes_on_the_results": {"notes": ["Within 1.5 eV of the Fermi level the density of states, per eV and atom and averaged over about 0.1 eV, is highest (1.29) at the upper end of that range. Within 1.5 eV of the Fermi level it is lowest (0.009) at −1.25 eV."]}, "run_times": {"this_property": ["Our DFT code, r²SCAN single point with density of states, 2 runs (8 atoms, 240 k-points, 1,232-point k-mesh for the density of states): 39 to 42 s each on 16 vCPUs (AMD EPYC).", "Of these, the runs added for the analysis of the shells (methods run: r²SCAN) used 11 vCPU-minutes.", "Of these, the runs added for the analysis of the Fermi level (methods run: r²SCAN) used 10 vCPU-minutes.", "A calculation may also rest on runs that weren't added for it."]}}